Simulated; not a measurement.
{"formula": "Fr2USe3", "space_group": "Cmcm", "property": "refractive index and optical absorption", "method": {"name": "r²SCAN+rVV10 by independent particles, moved to HSE06's gap, without excitons, local fields, phonons or spin–orbit coupling", "program": "dft", "known_error": "We have no test on magnets, and in our tests on 54 other crystals with direct gaps over 1.2 eV, it missed the refractive index measured below the gap by 3% on average."}, "notes": ["Spin–orbit coupling, which is left out, splits a partly filled f shell, and may change the gap and this spectrum markedly.", "The onsets share the error of HSE06's gap. We have no test on such magnets, and in our tests on four magnetic dioxides of actinides HSE06 missed the measured gap by 0.3 eV on average.", "Coordinates of k are in the reciprocal axes of the conventional cell.", "The remaining notes are on the crystal's structure and ground state.", "Nearly all the compounds of Fr from which the hull is built are copies of like elements' compounds, so a missing competing phase is likelier than usual.", "A partly filled 5f shell has several states in r²SCAN, and a calculation can end in one that is up to 0.1 eV per atom above the lowest, with another gap and another ranking of the magnetic orders.", "The ground state's moments on uranium are the spins alone, without the orbital moments that spin–orbit coupling brings. The real moments on uranium, and their order, may be quite different, or they may vanish.", "r²SCAN puts the filled 5f levels of uranium too high and the empty ones too low, so the real gap may be much wider than r²SCAN's.", "With spin–orbit coupling a gap in r²SCAN+rVV10 is usually too narrow, so it needn't be nearer the real one than the gap without.", "r²SCAN+rVV10 can choose the wrong magnetic order, or give one to a crystal that really has none."], "caution": "Some of these results are doubtful; see the notes after them.", "values": {"refractive_index_at_long_wavelengths": 2.01, "electronic_permittivity": 4.05, "refractive_index_at_589_nm": 2.09, "refractive_index_at_589_nm_by_polarisation": {"along a": 2.02, "along b": 2.1, "along c": 2.14}, "birefringence_at_long_wavelengths": 0.092, "birefringence_at_589_nm": 0.123, "abbe_number": null, "onset_of_direct_absorption_at_1_per_μm_eV": 2.83, "onset_above_band_gap_eV": 0.32, "onset_of_direct_absorption_at_10_per_μm_eV": 3.75, "direct_absorption_at_589_nm_per_μm": 0, "efficiency_of_an_ideal_solar_cell_0.5_μm_thick_by_direct_absorption_percent": 2.6}, "structure": {"cell": {"a": 13.442, "b": 9.796, "c": 7.606}, "sites": [["Fr", "8g", 0.1542, 0.1616, 0.25], ["U", "4c", 0, 0.5825, 0.25], ["Se", "4c", 0, 0.8528, 0.25], ["Se", "8e", 0.3601, 0, 0]], "relaxed_in": "r²SCAN+rVV10", "starting_structure": "a guess, made by putting other elements into another crystal's structure, with its cell estimated from like compounds, by learned potentials and a fit to DFT's volumes"}, "ground_state": {"method": "r²SCAN+rVV10", "program": "dft", "energy_above_hull_meV_per_atom": 0, "magnetic_order": "antiferromagnetic"}, "notes_on_the_results": {"notes": ["Every transition is moved up by 1.87 eV, which makes the least direct gap 2.66 eV, as in HSE06. The band gap in HSE06 is 2.51 eV, and without phonons nothing is absorbed between the two.", "The transition across r²SCAN+rVV10's least direct gap, at a point near k = (0.03, 0.64, 0.5), is forbidden or nearly so: its Kane energy 2|p|²/m is under 0.01 eV. No transition at that point up to 3.0 eV higher has a mean Kane energy of 1 eV.", "Some polarisation reaches 1 per μm at 2.82 eV, but from 2.94 to 3.47 eV none does, and only at 3.54 eV do they all. By axis, it is first reached at 2.82 eV along a, 3.48 eV along b and 2.82 eV along c. In between, the strongest absorption falls back to 0.00 per μm, at 3.12 eV.", "Up to 10 eV, the mean ε₂, smoothed by 0.1 eV, has peaks of 4.0 at 5.3 eV, 5.2 at 6.7 eV, 4.6 at 7.9 eV and 4.3 at 8.6 eV.", "The mean index rises by 0.0652 from 656 to 486 nm, for an Abbe number of 16.7, which doesn't count, since the crystal absorbs at or near those wavelengths.", "Sunlight (AM1.5G) offers 6.1 mA/cm² above the band gap of 2.51 eV, of which a film 500 nm thick on a mirror, with no reflection at its front, absorbs 1.3 by direct transitions. With only the radiative loss of a perfect absorber with that gap, a film's efficiency would be 2.6%. That is as uncertain as the absorption near the edge.", "The shift exceeds the gap that it corrects, so the strength of the absorption near the edge is uncertain. Where that absorption is strong, the index is uncertain too, even at long wavelengths. In a magnet one shift for all transitions is crude, and those within an ion's own shell, which colour many such crystals, are missing. With uranium, spin–orbit coupling could lower the edge by anything from almost nothing to about 1.2 eV, and no value from this spectrum is corrected for that. If p, d or f levels of uranium form a band edge, spin–orbit coupling mixes them, which can brighten a weak or forbidden transition, though not one that parity forbids, and can shrink the spread between polarisations. r²SCAN+rVV10 misplaces the f levels of uranium, so the transitions from or to them are unreliable.", "A weaker band lies below the main absorption, and the onset at 1 per μm may be either's."]}, "run_times": {"this_property": ["HSE06 single point with band energies, 2 runs (12 atoms, 8 k-points, bands at 4 k-points, spin-polarised): 5.4 to 9.9 min each on 32 vCPUs (Intel Xeon).", "PBEsol+U single point, 2 runs (12 atoms, 8 k-points, spin-polarised): 39 to 49 s each on 4 vCPUs (Intel Xeon).", "PBEsol+U search for the lowest filling of the orbitals (12 atoms, 8 k-points, spin-polarised, light settings): 5.2 min on 4 vCPUs (Intel Xeon).", "r²SCAN+rVV10 single point with independent-particle optics, 2 runs (12 atoms, 105 k-points, spin-polarised): 2.4 min (1 k-point for the optics, 46 empty bands) and 26 min (107 empty bands, k·p interpolation between the k-points) on 16 vCPUs (Intel Xeon).", "Together these used 16 vCPU-hours."]}}